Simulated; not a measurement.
{"material": "amorphous SiO₂/largely crystalline HfO₂ with an oxide layer of 50% Be and 50% Nb, at 10.9×10¹⁴ cations/cm²", "family": "thinner and thicker dipole layers between amorphous silica and largely crystalline hafnia", "design": {"dopant": "Nb", "codopant": "Be", "share": 50, "cations": 12}, "added_cations_1e14_per_cm2": {"Be": 5.44, "Nb": 5.44}, "method": "Learned potentials made this structure. NEP89 quenched the two films, and PET-MAD relaxed them, and then, with every mass set to 25 u, melted the middle of the stack at 5000 K, held it at 3200 K for 4.5 ps, cooled it to 1400 K in 9 ps and then to 100 K, and relaxed it. r²SCAN at 500 eV (PAW, Γ point, dipole correction) then relaxed it for up to 12 steps, towards 0.12 eV/Å. Atoms tagged 0 stayed where the potentials put them, and those tagged 2 moved as one body. The undoped stacks' and crystalline oxides' values were calculated beforehand in the DFT code, with the same PAW files. A threshold shift is the vacuum step of a blank, which is the same stack with a layer of HfO₂, less this stack's. The blank's layer has as many cations as this one. What HSE06 adds to the blank is taken from a blank with eight. No cell was tested for whether bonds still join the silica to the hafnia.", "check_against_measurements": "At this dose the method failed its check. With La, Al and Y, mean shifts from the blank were 0.37 V off, where predicting no shift gives 0.29, though the three came out in the measured order. From the stack with no layer, which wasn't the check's zero, they were 0.20 V off. The measured values were interpolated or scaled from other doses, and the other elements and quantities are unchecked at this one. No measured shift was compared for Be. No measured shift was compared for Nb.", "limits": "There is no silicon channel, gate metal or fixed charge, and the layer was put at the interface by hand. The potentials have no explicit long-range electrostatics. PET-MAD's energies favour large dipoles more than r²SCAN's do, so it probably exaggerates differences between layers. The slab's free faces can set its gap. The melt's height is fixed by an assumed volume for each oxide, which the added thickness mostly repeats.", "note": "This is one small glass. Its step scatters from glass to glass by 0.6 to 1.2 V, depending on the layer, so only the mean of many is a prediction. A state's shares are as the DFT code divides it among the atoms, and another division would give other shares.", "zero_of_the_shifts": "The blank only adds HfO₂ to HfO₂, which should shift nothing, yet its vacuum step lies 0.41 ± 0.05 V from that of the stack with no layer, for an unknown cause. So the zero of these shifts is unsure by about that much, and those from the blank were mostly more negative than the measured ones. This layer's mean shift is negative from the blank and positive from the stack with no layer, so the calculation doesn't show which way it moves a threshold.", "threshold_shift_of_all_cells_V": {"mean": -0.128, "standard_error": 0.07, "cells": 126, "mean_from_the_stack_with_no_layer": 0.292}, "r2SCAN": {"vacuum_step_hafnia_less_silica_eV": -0.137, "slab_gap_eV": 3.671, "highest_filled_state_shares": {"O": 0.95, "Si": 0.0, "Hf": 0.04, "Be": 0.0, "Nb": 0.0}, "lowest_empty_state_shares": {"O": 0.32, "Si": 0.0, "Hf": 0.03, "Be": 0.01, "Nb": 0.65}, "threshold_shift_V": -0.975, "largest_force_left_eV_per_angstrom": 0.085, "dopants": {"Be": {"effective_coordination_number": 3.06, "oxygen_bond_angstrom": 1.543, "share_of_its_oxygens_on_Si": 0.53, "share_of_its_oxygens_on_Hf": 0.13}, "Nb": {"effective_coordination_number": 4.7, "oxygen_bond_angstrom": 1.919, "share_of_its_oxygens_on_Si": 0.12, "share_of_its_oxygens_on_Hf": 0.58}}, "Si_O_Si_bridges": 43, "oxygens_on_one_Si": 10, "O_O_bonds": 0}, "structure_from_the_learned_potentials": {"cell_angstrom": [10.5, 10.5, 30.0], "elements": "O O O Si O Si Si Si O O O O O O Si O Si Si O O O O O O Si O Si O O Si Si Si O Si O O O Si Si O O O O O O O O Si O O O Si O Si O O O O O O Si O Si O Si O Si O Si O Si O O O O O O O Hf O O O O O O Hf Hf Hf O Hf O Hf O O Hf O O O O O O O O O O Hf O O Hf O O O O Hf O Hf Hf O O O O Hf O Hf O O Hf O O O Hf Hf O O Hf Hf Hf Hf O Hf Hf O O Hf Be O O O O O O Be O O O Nb O O Nb Be O O O O O Be O Nb Be Nb O O Nb Be O Nb O", "tags": "101000111111111001111000110001010101111100111011101011100000001001110000112112112122122211111222121211211222112211112222212112211111212222212221111111111111111111111111111111111", "positions_angstrom": [[4.956, 10.328, 12.351], [4.009, 0.845, 5.859], [2.716, 1.572, 14.075], [4.506, 9.771, 5.974], [3.148, 3.468, 6.326], [2.521, 4.906, 6.922], [3.186, 4.851, 9.841], [9.017, 2.984, 9.348], [8.756, 9.788, 18.918], [10.27, 5.162, 11.708], [9.411, 2.735, 12.734], [9.607, 0.04, 12.139], [1.762, 5.441, 10.214], [8.84, 7.727, 12.437], [6.751, 2.795, 11.568], [4.399, 2.02, 8.219], [7.486, 9.611, 6.165], [4.148, 2.01, 9.832], [2.892, 4.231, 14.086], [3.495, 0.559, 10.285], [7.275, 9.372, 12.168], [7.993, 0.663, 6.024], [10.472, 0.589, 6.408], [8.596, 8.468, 5.751], [8.926, 1.241, 13.061], [6.416, 7.006, 11.4], [9.773, 7.464, 6.306], [3.448, 8.718, 5.262], [9.188, 4.302, 8.436], [4.44, 9.87, 10.851], [3.411, 1.947, 6.921], [7.182, 7.724, 12.621], [0.634, 7.739, 5.417], [1.945, 3.006, 13.874], [2.069, 1.305, 7.579], [4.066, 8.28, 10.822], [1.756, 6.819, 12.422], [8.867, 9.191, 11.658], [0.856, 6.312, 11.209], [7.766, 3.15, 10.357], [2.666, 6.396, 6.214], [0.243, 10.16, 8.804], [8.877, 9.018, 10.064], [3.209, 3.275, 10.162], [1.398, 3.084, 12.349], [9.349, 5.873, 6.234], [5.777, 9.895, 9.882], [2.456, 7.621, 13.631], [0.429, 7.66, 10.357], [8.902, 1.745, 8.302], [5.464, 2.2, 10.772], [9.834, 4.478, 6.947], [4.403, 5.641, 10.566], [10.481, 3.526, 11.764], [10.324, 2.864, 10.289], [1.863, 9.152, 7.102], [10.144, 7.732, 7.883], [6.03, 9.548, 5.392], [9.42, 3.087, 6.142], [0.948, 4.583, 7.096], [9.185, 1.55, 6.702], [3.348, 5.159, 8.28], [5.126, 7.064, 10.422], [7.209, 9.273, 7.728], [2.166, 7.961, 5.988], [7.34, 1.369, 12.376], [10.235, 8.636, 9.229], [2.306, 10.073, 16.122], [1.078, 0.036, 7.464], [4.611, 9.432, 7.571], [5.838, 8.989, 8.526], [5.655, 7.423, 8.914], [3.657, 2.706, 19.245], [5.796, 4.232, 20.988], [1.707, 4.394, 24.685], [7.436, 9.011, 16.242], [8.322, 4.482, 20.851], [4.146, 0.885, 24.735], [9.969, 0.97, 19.367], [9.774, 4.197, 17.359], [1.742, 2.648, 22.729], [6.427, 7.598, 13.975], [1.706, 0.894, 24.682], [6.959, 7.889, 24.686], [3.567, 9.631, 19.187], [5.584, 4.389, 23.212], [0.335, 4.391, 23.21], [8.252, 6.138, 24.31], [0.599, 4.419, 21.074], [7.351, 2.63, 20.621], [4.743, 0.792, 17.358], [2.028, 6.107, 20.669], [5.133, 4.17, 17.516], [4.149, 4.387, 24.736], [5.583, 0.887, 23.213], [9.396, 0.89, 24.738], [2.463, 2.095, 16.88], [1.744, 9.639, 22.728], [6.06, 9.642, 18.924], [9.399, 4.389, 24.735], [3.436, 5.951, 18.974], [0.594, 7.87, 21.029], [9.715, 2.642, 22.92], [0.651, 0.964, 21.044], [7.216, 1.0, 16.885], [8.25, 9.637, 24.311], [9.72, 9.642, 22.922], [4.467, 2.637, 22.922], [7.312, 9.714, 20.559], [4.974, 2.344, 15.361], [6.994, 6.14, 22.727], [9.718, 6.14, 22.916], [3.156, 7.793, 20.778], [8.87, 10.494, 16.44], [5.882, 7.983, 21.008], [9.817, 4.491, 19.389], [8.249, 2.639, 24.313], [4.468, 9.636, 22.92], [6.995, 9.634, 22.729], [6.958, 4.391, 24.683], [1.708, 7.888, 24.679], [4.625, 0.886, 19.443], [1.744, 6.136, 22.723], [9.909, 8.026, 19.311], [0.821, 6.135, 19.03], [4.469, 6.137, 22.92], [0.332, 0.893, 23.212], [5.889, 0.847, 21.054], [10.042, 8.697, 16.95], [8.438, 0.866, 20.879], [2.096, 9.618, 20.619], [2.086, 2.684, 20.637], [9.4, 7.888, 24.732], [0.862, 2.802, 19.023], [0.335, 7.888, 23.208], [5.587, 7.887, 23.213], [2.999, 6.136, 24.308], [2.998, 2.639, 24.311], [4.148, 7.886, 24.736], [7.348, 6.264, 20.602], [3.0, 9.636, 24.31], [6.992, 2.638, 22.73], [6.955, 0.888, 24.683], [4.639, 7.839, 19.303], [5.317, 6.687, 14.428], [4.851, 10.052, 15.067], [5.904, 6.116, 19.245], [6.567, 3.807, 12.744], [10.19, 1.216, 17.277], [0.794, 9.649, 19.117], [4.951, 8.054, 17.229], [6.441, 0.123, 12.349], [8.448, 8.037, 20.785], [7.228, 3.572, 15.549], [1.899, 4.68, 17.061], [6.176, 2.706, 16.743], [5.412, 5.201, 14.629], [8.841, 2.673, 19.254], [5.804, 9.596, 16.778], [4.232, 9.773, 13.667], [3.176, 4.43, 20.883], [3.136, 0.906, 20.881], [8.787, 6.278, 19.094], [2.255, 7.403, 17.37], [3.713, 6.79, 14.27], [6.428, 4.125, 14.264], [8.916, 0.688, 14.543], [4.693, 4.392, 19.357], [3.9, 5.192, 14.444], [1.323, 8.561, 16.397], [1.241, 7.742, 14.72], [0.712, 3.034, 14.955], [0.765, 3.264, 16.864], [2.095, 5.948, 17.941], [2.982, 9.073, 13.269], [3.469, 1.131, 15.785], [6.163, 2.486, 18.987]]}, "structure_after_r2SCAN": {"cell_angstrom": [10.5, 10.5, 30.0], "elements": "O O O Si O Si Si Si O O O O O O Si O Si Si O O O O O O Si O Si O O Si Si Si O Si O O O Si Si O O O O O O O O Si O O O Si O Si O O O O O O Si O Si O Si O Si O Si O Si O O O O O O O Hf O O O O O O Hf Hf Hf O Hf O Hf O O Hf O O O O O O O O O O Hf O O Hf O O O O Hf O Hf Hf O O O O Hf O Hf O O Hf O O O Hf Hf O O Hf Hf Hf Hf O Hf Hf O O Hf Be O O O O O O Be O O O Nb O O Nb Be O O O O O Be O Nb Be Nb O O Nb Be O Nb O", "tags": "101000111111111001111000110001010101111100111011101011100000001001110000112112112122122211111222121211211222112211112222212112211111212222212221111111111111111111111111111111111", "positions_angstrom": [[4.904, 10.408, 12.331], [4.009, 0.845, 5.859], [2.543, 1.878, 14.067], [4.506, 9.771, 5.974], [3.148, 3.468, 6.326], [2.521, 4.906, 6.922], [3.148, 4.868, 9.842], [8.992, 2.989, 9.349], [8.515, 10.316, 18.764], [10.17, 5.275, 11.628], [9.35, 2.829, 12.704], [9.537, 0.141, 12.133], [1.71, 5.46, 10.163], [8.781, 7.848, 12.454], [6.698, 2.856, 11.56], [4.399, 2.02, 8.219], [7.486, 9.611, 6.165], [4.113, 2.029, 9.83], [2.751, 4.548, 14.104], [3.457, 0.577, 10.259], [7.208, 9.472, 12.075], [7.993, 0.663, 6.024], [10.472, 0.589, 6.408], [8.596, 8.468, 5.751], [8.868, 1.343, 13.074], [6.38, 7.046, 11.423], [9.773, 7.464, 6.306], [3.448, 8.718, 5.262], [9.188, 4.302, 8.436], [4.414, 9.902, 10.839], [3.411, 1.947, 6.921], [7.122, 7.846, 12.612], [0.634, 7.739, 5.417], [1.808, 3.324, 13.889], [2.069, 1.305, 7.579], [4.054, 8.31, 10.808], [1.796, 6.862, 12.329], [8.819, 9.291, 11.64], [0.832, 6.355, 11.167], [7.722, 3.16, 10.334], [2.666, 6.396, 6.214], [0.243, 10.16, 8.804], [8.857, 9.063, 10.05], [3.161, 3.288, 10.142], [1.34, 3.346, 12.334], [9.349, 5.873, 6.234], [5.746, 9.921, 9.858], [2.35, 7.792, 13.53], [0.429, 7.714, 10.337], [8.902, 1.745, 8.302], [5.425, 2.232, 10.763], [9.834, 4.478, 6.947], [4.362, 5.668, 10.562], [10.401, 3.641, 11.741], [10.29, 2.901, 10.296], [1.863, 9.152, 7.102], [10.144, 7.732, 7.883], [6.03, 9.548, 5.392], [9.42, 3.087, 6.142], [0.948, 4.583, 7.096], [9.185, 1.55, 6.702], [3.348, 5.159, 8.28], [5.103, 7.084, 10.427], [7.209, 9.273, 7.728], [2.166, 7.961, 5.988], [7.271, 1.456, 12.411], [10.209, 8.655, 9.224], [1.991, 10.352, 15.928], [1.078, 0.036, 7.464], [4.611, 9.432, 7.571], [5.838, 8.989, 8.526], [5.655, 7.423, 8.914], [3.473, 3.211, 19.201], [5.535, 4.644, 20.881], [1.496, 4.917, 24.64], [7.223, 9.325, 16.22], [8.061, 5.003, 20.782], [3.934, 1.408, 24.69], [9.76, 1.496, 19.344], [9.584, 4.672, 17.302], [1.531, 3.17, 22.683], [6.338, 7.848, 13.956], [1.494, 1.416, 24.636], [6.747, 8.411, 24.641], [3.315, 10.124, 19.152], [5.372, 4.911, 23.167], [0.124, 4.913, 23.164], [8.04, 6.66, 24.264], [0.365, 4.951, 21.013], [7.111, 3.107, 20.551], [4.496, 1.152, 17.311], [1.781, 6.634, 20.622], [5.041, 4.587, 17.551], [3.937, 4.91, 24.691], [5.372, 1.409, 23.168], [9.185, 1.412, 24.692], [2.139, 2.346, 16.884], [1.533, 10.161, 22.682], [5.822, 10.08, 18.886], [9.188, 4.912, 24.69], [3.199, 6.475, 18.923], [0.383, 8.356, 20.969], [9.504, 3.164, 22.874], [0.446, 1.504, 21.017], [6.939, 1.293, 16.748], [8.039, 10.159, 24.266], [9.508, 10.165, 22.877], [4.255, 3.159, 22.877], [7.086, 10.227, 20.51], [4.658, 2.748, 15.398], [6.782, 6.662, 22.681], [9.506, 6.662, 22.871], [2.943, 8.298, 20.76], [8.665, 10.821, 16.551], [5.69, 8.511, 20.985], [9.582, 5.003, 19.343], [8.037, 3.161, 24.267], [4.257, 10.158, 22.874], [6.783, 10.156, 22.684], [6.747, 4.914, 24.637], [1.496, 8.41, 24.634], [4.407, 1.371, 19.404], [1.533, 6.658, 22.678], [9.71, 8.53, 19.238], [0.61, 6.648, 18.938], [4.257, 6.659, 22.874], [0.121, 1.415, 23.167], [5.668, 1.337, 21.024], [9.87, 9.016, 16.942], [8.239, 1.354, 20.817], [1.87, 10.137, 20.591], [1.887, 3.187, 20.599], [9.188, 8.41, 24.687], [0.635, 3.264, 18.999], [0.124, 8.411, 23.162], [5.375, 8.409, 23.167], [2.788, 6.659, 24.263], [2.787, 3.161, 24.266], [3.937, 8.409, 24.691], [7.16, 6.812, 20.561], [2.788, 10.158, 24.265], [6.78, 3.16, 22.684], [6.744, 1.41, 24.637], [4.421, 8.366, 19.304], [5.223, 6.934, 14.382], [4.608, 10.368, 15.026], [5.67, 6.63, 19.26], [6.491, 3.91, 12.692], [9.908, 1.715, 17.241], [0.528, 10.188, 19.133], [4.713, 8.461, 17.232], [6.382, 0.202, 12.386], [8.258, 8.589, 20.708], [7.052, 3.796, 15.504], [1.737, 5.031, 17.088], [5.937, 3.034, 16.72], [5.329, 5.442, 14.49], [8.618, 3.198, 19.222], [5.608, 9.964, 16.731], [4.034, 10.015, 13.633], [2.938, 4.957, 20.84], [2.929, 1.418, 20.847], [8.567, 6.794, 19.045], [2.052, 7.766, 17.171], [3.624, 7.06, 14.257], [6.306, 4.311, 14.194], [8.862, 0.817, 14.559], [4.428, 4.955, 19.313], [3.812, 5.461, 14.403], [1.062, 8.807, 16.154], [1.036, 7.912, 14.502], [0.545, 3.418, 14.923], [0.536, 3.667, 16.844], [1.873, 6.371, 17.878], [2.838, 9.255, 13.138], [3.202, 1.423, 15.808], [6.032, 2.7, 18.879]]}, "run_times": ["melt and quench of 2 cells with the learned potential PET-MAD, 64 runs (177 atoms): 2,100 to 5,420 s each on 4 vCPUs (AMD EPYC, Intel Xeon).", "r²SCAN relaxation, 127 runs (177 atoms): 115 to 738 s each on 16 vCPUs (AMD EPYC, Intel Xeon).", "HSE06 single point, 4 runs (177 atoms): 435 to 541 s each on 16 vCPUs (AMD EPYC)."]}